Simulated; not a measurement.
{"formula": "LaAuGa2Al", "space_group": "Imm2", "property": "orbital make-up of the electronic states", "method": {"name": "r²SCAN, with Löwdin's projections of the states", "program": "our DFT code", "known_error": "In our tests on 61 crystals, our DFT code and VASP agreed within 0.05 eV on a centre and 1 point on a share nine times in ten, but another choice of orbitals often changes a share by 10 to 60% of itself, and typically moves a centre by 0.1 eV, or by 0.3 for an early metal's d and 0.7 for a metal's p."}, "notes": ["Our DFT code projects the states on free atoms' orbitals, made orthogonal by Löwdin's method, and our own script averages over energy, so counts and shares are approximate.", "A shell's centre is the mean energy of the middle 80% of its filled states, over all its element's atoms, and its marks are the means around their 10% and 90% points. Its count includes its share of the bonds, so a formally empty shell has one too.", "Energies are from the Fermi level, and states are counted down to −12 eV, or −17 for La 5d, Ga 4s, Ga 4p and Al 3p. A shell may have gaps between its marks, so its centre is a mean and needn't be a level. Weight in a distant band can pull a mark far out, and the centre too.", "Densities of states are of both spins, and are converged to about 5%, except beside narrow peaks and in dips. Those at the Fermi level are averaged over about 0.1 eV, so beside a steep edge they take in its tail.", "The rest of the states lies in shells that aren't named, such as most elements' outer s, or in no orbital, as between the atoms. Most metals' empty p shells aren't projected on, so their neighbours' counts and shares take in part of that weight.", "The d shell of La is wide enough to take in part of the neighbours' states, so its weight in the filled states and at the Fermi level can be too high.", "The f shell of La is empty in the free atom, so its count is mixed in from other states, and its weight in the filled states and at the Fermi level depends much on the projection.", "These states are calculated without spin–orbit coupling, which would split Au 5d."], "structure": {"cell": {"a": 4.324, "b": 4.365, "c": 10.877}, "sites": [["La", "2a", 0, 0, 0], ["Au", "2a", 0, 0, 0.36], ["Ga", "2a", 0, 0, 0.5932], ["Ga", "2b", 0, 0.5, 0.2345], ["Al", "2b", 0, 0.5, 0.7382]], "relaxed_in": "r²SCAN", "starting_structure": "a calculated one from the Alexandria database"}, "values": {"filled_shells": {"La 5d": {"electrons_per_atom": 2.2, "centre_eV": -2.42, "lower_mark_eV": -7.0, "upper_mark_eV": -0.4}, "La 4f": {"electrons_per_atom": 0.2, "centre_eV": -1.68, "lower_mark_eV": -5.4, "upper_mark_eV": -0.2}, "Au 5d": {"electrons_per_atom": 9.5, "centre_eV": -5.64, "lower_mark_eV": -6.6, "upper_mark_eV": -4.2}, "Ga 4s": {"electrons_per_atom": 1.1, "centre_eV": -6.7, "lower_mark_eV": -9.5, "upper_mark_eV": -2.4}, "Ga 4p": {"electrons_per_atom": 2.2, "centre_eV": -3.22, "lower_mark_eV": -7.5, "upper_mark_eV": -0.8}, "Al 3p": {"electrons_per_atom": 2.1, "centre_eV": -3.48, "lower_mark_eV": -8.2, "upper_mark_eV": -0.7}}, "states_at_the_fermi_level_per_eV_per_atom": 0.24, "mean_states_per_eV_per_atom_in_ranges_from_the_fermi_level": {"−1.5 to 0 eV": 0.44, "−0.3 to 0 eV": 0.3, "0 to 0.3 eV": 0.21, "0 to 1.5 eV": 0.36}, "shares_at_the_fermi_level_percent": {"La 5d": 33, "Ga 4p": 27, "Al 3p": 16, "La 4f": 6, "Au 5d": 4, "Ga 4s": 4, "the rest": 10}, "states_at_the_fermi_level_per_eV_per_atom_of_its_element": {"La 5d": 0.39, "La 4f": 0.066, "Au 5d": 0.051, "Ga 4s": 0.024, "Ga 4p": 0.16, "Al 3p": 0.19}}, "ground_state": {"method": "r²SCAN", "program": "our DFT code", "energy_above_hull_meV_per_atom": 0, "magnetic_order": "none"}, "notes_on_the_results": {"notes": ["Within 1.5 eV of the Fermi level the density of states, per eV and atom and averaged over about 0.1 eV, is highest (0.73) at the lower end of that range. Within 1.5 eV of the Fermi level it is lowest (0.19) at +0.30 eV."]}, "run_times": {"this_property": ["Our DFT code, r²SCAN single point with density of states (5 atoms, 9×9×9 k-mesh, 16×16×16 k-mesh for the density of states): 26 s on 16 vCPUs (AMD EPYC)."]}}